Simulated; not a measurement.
{"formula": "La2Ir2Ag", "space_group": "Immm", "property": "orbital make-up of the electronic states", "method": {"name": "r²SCAN, with Löwdin's projections of the states", "program": "our DFT code", "known_error": "In our tests on 61 crystals, our DFT code and VASP agreed within 0.05 eV on a centre and 1 point on a share nine times in ten, but another choice of orbitals often changes a share by 10 to 60% of itself, and typically moves a centre by 0.1 eV, or by 0.3 for an early metal's d and 0.7 for a metal's p."}, "notes": ["Our DFT code projects the states on free atoms' orbitals, made orthogonal by Löwdin's method, and our own script averages over energy, so counts and shares are approximate.", "A shell's centre is the mean energy of the middle 80% of its filled states, over all its element's atoms, and its marks are the means around their 10% and 90% points. Its count includes its share of the bonds, so a formally empty shell has one too.", "Energies are from the Fermi level, and states are counted down to −12 eV, or −17 for La 5d. A shell may have gaps between its marks, so its centre is a mean and needn't be a level. Weight in a distant band can pull a mark far out, and the centre too.", "Densities of states are of both spins, and are converged to about 5%, except beside narrow peaks and in dips. Those at the Fermi level are averaged over about 0.1 eV, so beside a steep edge they take in its tail.", "The rest of the states lies in shells that aren't named, such as most elements' outer s, or in no orbital, as between the atoms. Most metals' empty p shells aren't projected on, so their neighbours' counts and shares take in part of that weight.", "The d shell of La is wide enough to take in part of the neighbours' states, so its weight in the filled states and at the Fermi level can be too high.", "The f shell of La is empty in the free atom, so its count is mixed in from other states, and its weight in the filled states and at the Fermi level depends much on the projection.", "These states are calculated without spin–orbit coupling, which would split Ir 5d."], "values": {"filled_shells": {"La 5d": {"electrons_per_atom": 2.2, "centre_eV": -2.8, "lower_mark_eV": -5.1, "upper_mark_eV": -0.7}, "La 4f": {"electrons_per_atom": 0.2, "centre_eV": -2.18, "lower_mark_eV": -4.1, "upper_mark_eV": -0.6}, "Ir 5d": {"electrons_per_atom": 8.1, "centre_eV": -2.47, "lower_mark_eV": -4.1, "upper_mark_eV": -1.1}, "Ag 4d": {"electrons_per_atom": 9.7, "centre_eV": -5.16, "lower_mark_eV": -5.6, "upper_mark_eV": -3.6}}, "states_at_the_fermi_level_per_eV_per_atom": 0.61, "mean_states_per_eV_per_atom_in_ranges_from_the_fermi_level": {"−1.5 to 0 eV": 0.72, "−0.3 to 0 eV": 0.48, "0 to 0.3 eV": 0.86, "0 to 1.5 eV": 0.84}, "shares_at_the_fermi_level_percent": {"La 5d": 47, "Ir 5d": 24, "La 4f": 4, "Ag 4d": 2, "the rest": 23}, "states_at_the_fermi_level_per_eV_per_atom_of_its_element": {"La 5d": 0.72, "La 4f": 0.058, "Ir 5d": 0.36, "Ag 4d": 0.076}}, "structure": {"cell": {"a": 4.585, "b": 5.909, "c": 8.411}, "sites": [["La", "4i", 0, 0, 0.2925], ["Ir", "4g", 0, 0.278, 0], ["Ag", "2b", 0, 0.5, 0.5]], "relaxed_in": "r²SCAN", "starting_structure": "a calculated one from the Alexandria database"}, "ground_state": {"method": "r²SCAN", "program": "our DFT code", "energy_above_hull_meV_per_atom": 57, "magnetic_order": "none"}, "notes_on_the_results": {"notes": ["Within 1.5 eV of the Fermi level the density of states, per eV and atom and averaged over about 0.1 eV, is highest (1.64) at −1.30 eV. It stays above half of that from −1.63 to −1.12 eV, which reaches beyond those 1.5 eV. Within 1.5 eV of the Fermi level it is lowest (0.41) at −0.50 eV."]}, "run_times": {"this_property": ["Our DFT code, r²SCAN single point with density of states (5 atoms, 10×10×10 k-mesh, 18×18×18 k-mesh for the density of states): 26 s on 16 vCPUs (AMD EPYC)."]}}